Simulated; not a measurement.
{"formula": "Cs3Pu(PO4)2", "space_group": "C2/m", "property": "magnetic ground state among collinear orders", "method": {"name": "r²SCAN", "program": "dft", "known_error": "On compounds of Ce, Yb and the actinides in our tests, it told rightly whether a magnet has a net moment or is an antiferromagnet in 29 of 41, and gave moments to 30 of 43 that have no magnetic order."}, "notes": ["The moments are spins alone, and a site's is that within a sphere whose radius is about 0.4 of its atom's shortest bond.", "The values with spin–orbit coupling rest on a further run, with no atom moved and the spins started along c. All the others leave it out. A small change in an actinide's spin doesn't show that the coupling matters little.", "A partly filled 5f shell has several states in r²SCAN, and a calculation can end in one that is up to 0.1 eV per atom above the lowest, with another gap and another ranking of the magnetic orders. An order of the 5f electrons can distort a crystal far more here than it really does: in our tests it strained a cubic one by 3.5%.", "The moments on plutonium are the spins alone, without the orbital moment, which opposes the spin and is usually as large or larger. The real moments on plutonium, and their order, may be quite different, or they may vanish. With five 5f electrons plutonium's real moment is about 1 μB at most, and with six it is zero, so a larger spin here doesn't mean a larger real moment.", "r²SCAN puts the filled 5f levels of plutonium too high and the empty ones too low, so the real gap may be much wider than r²SCAN's, as it was by 1.5 to 2 eV in our tests of three dioxides.", "With spin–orbit coupling a gap in r²SCAN is usually too narrow, so it needn't be nearer the real one than the gap without."], "caution": "Some of these results are doubtful; see the notes after them.", "values": {"magnetic_order": "ferromagnetic", "kind_of_order_is_decided_in_this_method": false, "net_moment_μB_per_formula_unit": 5.0, "magnetisation_T": 0.23, "site_moments_μB": {"Pu": 4.43}, "with_spin_orbit": {"sizes_of_spin_moments_μB": {"Pu": 4.28}, "net_spin_moment_μB_per_formula_unit": 4.86}, "without_it_on_the_same_k_points": {"sizes_of_spin_moments_μB": {"Pu": 4.43}, "net_spin_moment_μB_per_formula_unit": 5.0}, "list_of_orders_from_another_structure_or_filling": [{"order": "spins opposed in none of the Pu–Pu pairs at 5.88 Å, none at 5.92 Å and all at 8.55 Å", "energy_meV_per_magnetic_atom": -0.2}, {"order": "parallel spins", "energy_meV_per_magnetic_atom": 0}, {"order": "spins opposed in none of the Pu–Pu pairs at 5.88 Å, all at 5.92 Å and all at 8.55 Å", "energy_meV_per_magnetic_atom": 0.2}, {"order": "spins opposed in none of the Pu–Pu pairs at 5.88 Å, all at 5.92 Å and none at 8.55 Å", "energy_meV_per_magnetic_atom": 0.4}, {"order": "spins opposed in all of the Pu–Pu pairs at 5.88 Å, half at 5.92 Å and none at 8.55 Å", "energy_meV_per_magnetic_atom": 0.7}]}, "structure": {"cell": {"a": 10.277, "b": 5.879, "c": 8.554, "beta": 90.35}, "sites": [["Cs", "2a", 0, 0, 0], ["Cs", "4i", 0.3271, 0, 0.2353], ["Pu", "2c", 0, 0, 0.5], ["P", "4i", 0.3378, 0, 0.7159], ["O", "4i", 0.2002, 0, 0.6396], ["O", "4i", 0.3265, 0, 0.8932], ["O", "8j", 0.0868, 0.2847, 0.3382]], "relaxed_in": "r²SCAN", "starting_structure": "a calculated one from the Alexandria database"}, "ground_state": {"method": "r²SCAN", "program": "dft", "energy_above_hull_meV_per_atom": 0}, "notes_on_the_results": {"notes": ["By their coarse meshes of k-points, the list's energies can be several meV off.", "The runs in the list of orders had another structure, spin state or filling of the orbitals than the ground state, so their energies don't measure the coupling of its spins.", "The lowest orders that were compared lie within 1 meV per magnetic atom of each other, so in this method the crystal would order only below about 10 K, if at all, unless other pairs of spins couple more strongly.", "The crystal's relaxation began in space group P-3m1 with 14 atoms in the primitive cell, and didn't keep that symmetry.", "The magnetic order is undecided, since the lowest states are too close to rank with confidence. One of them has opposed spins and no net moment, and the values are for another.", "This is the lowest state found from 11 collinear starts. The list's distances and energies, per Pu, are from rougher runs with fewer k-points, on one structure close to the final one. With the two compared states relaxed and with the full k-points, the best other state lies within 0.1 meV per Pu of it. In the rougher runs, an opposed order at +0.7 meV per Pu has a gap in r²SCAN that is 0.05 eV wider than parallel spins'.", "The starting structure's symmetry leaves electrons in a partly filled degenerate level, so strains that split it were tried too, and led to this state.", "Parallel spins gain 299 meV per Pu on leaving the crystal's symmetry, under which the electrons share a degenerate level's orbitals equally. That comes from filling some of those orbitals rather than others, together with the distortion, and mostly from the filling if the atoms hardly move.", "Spin–orbit coupling, which the search of orders leaves out, splits an f shell's levels by itself, so the real crystal may gain nothing by distorting."]}}